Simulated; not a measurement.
{"formula": "AgBiZnO4", "space_group": "Imma", "property": "orbital make-up of the electronic states", "method": {"name": "r²SCAN, with Löwdin's projections of the states", "program": "our DFT code", "known_error": "In our tests on 61 crystals, our DFT code and VASP agreed within 0.05 eV on a centre and 1 point on a share nine times in ten, but another choice of orbitals often changes a share by 10 to 60% of itself, and typically moves a centre by 0.1 eV, or by 0.3 for an early metal's d and 0.7 for a metal's p."}, "notes": ["Our DFT code projects the states on free atoms' orbitals, made orthogonal by Löwdin's method, and our own script averages over energy, so counts and shares are approximate.", "A shell's centre is the mean energy of the middle 80% of its filled states, over all its element's atoms, and its marks are the means around their 10% and 90% points. Its count includes its share of the bonds, so a formally empty shell has one too.", "What a shell has below the lowest energy that is counted, as in the 2s bands of N, O and F, is left out, so its count can be short.", "In our tests against measurement (in arXiv:1505.05245 and arXiv:2007.11150), r²SCAN put the d states of Zn and Cd 1.6 to 3.2 eV too high.", "Energies are from the Fermi level, and states are counted down to −12 eV, or −17 for Bi 6s and Zn 3d. A shell may have gaps between its marks, so its centre is a mean and needn't be a level. Weight in a distant band can pull a mark far out, and the centre too.", "Densities of states are of both spins, and are converged to about 5%, except beside narrow peaks and in dips. Those at the Fermi level are averaged over about 0.1 eV, so beside a steep edge they take in its tail.", "The rest of the states lies in shells that aren't named, such as most elements' outer s, or in no orbital, as between the atoms. Most metals' empty p shells aren't projected on, so their neighbours' counts and shares take in part of that weight.", "These states are calculated without spin–orbit coupling, which would split Bi 6p.", "The remaining notes are on the crystal's structure and ground state.", "r²SCAN puts Cu's and Ag's filled d levels too high, so such a compound's gap is typically 0.8 to 1.5 eV too narrow, and can close."], "values": {"filled_shells": {"Ag 4d": {"electrons_per_atom": 9.8, "centre_eV": -1.54, "lower_mark_eV": -3.6, "upper_mark_eV": -0.2}, "Bi 6s": {"electrons_per_atom": 1.1, "centre_eV": -9.8, "lower_mark_eV": -10.5, "upper_mark_eV": -6.7}, "Bi 6p": {"electrons_per_atom": 1.1, "centre_eV": -5.0, "lower_mark_eV": -6.1, "upper_mark_eV": -2.9}, "Zn 3d": {"electrons_per_atom": 9.9, "centre_eV": -5.06, "lower_mark_eV": -5.9, "upper_mark_eV": -3.3}, "O 2p": {"electrons_per_atom": 5.0, "centre_eV": -3.36, "lower_mark_eV": -6.0, "upper_mark_eV": -0.8}}, "states_at_the_fermi_level_per_eV_per_atom": null, "mean_states_per_eV_per_atom_in_ranges_from_the_fermi_level": {"−1.5 to 0 eV": 0.93, "−0.3 to 0 eV": 1.08, "0 to 0.3 eV": 0.02, "0 to 1.5 eV": 0.091}, "shares_at_the_fermi_level_percent": {"Ag 4d": 54, "O 2p": 41, "Zn 3d": 2, "the rest": 2}, "states_at_the_fermi_level_per_eV_per_atom_of_its_element": null}, "structure": {"cell": {"a": 6.229, "b": 6.68, "c": 9.258}, "sites": [["Ag", "4e", 0, 0.25, 0.657], ["Bi", "4a", 0, 0, 0], ["Zn", "4c", 0.25, 0.25, 0.25], ["O", "8h", 0, 0.0414, 0.2242], ["O", "8i", 0.2252, 0.25, 0.0069]], "relaxed_in": "r²SCAN", "starting_structure": "a calculated one from the Alexandria database"}, "ground_state": {"method": "r²SCAN", "program": "our DFT code", "energy_above_hull_meV_per_atom": 80, "magnetic_order": "none"}, "notes_on_the_results": {"notes": ["No value is given for the states at the Fermi level, since the states vary too steeply with energy there for an average to describe them.", "Within 1.5 eV of the Fermi level the density of states, per eV and atom and averaged over about 0.1 eV, is highest (1.17) at −0.10 eV. It stays above half of that from −0.62 to +0.03 eV. Within 1.5 eV of the Fermi level it is lowest (0.025) at +0.20 eV."]}, "run_times": {"this_property": ["Our DFT code, r²SCAN single point with density of states (14 atoms, 8×8×8 k-mesh, 15×15×15 k-mesh for the density of states): 47 s on 16 vCPUs (AMD EPYC)."]}}